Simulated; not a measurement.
{"formula": "SiC", "space_group": "F-43m", "property": "the elastic constants, and the bulk, shear and Young's moduli", "method": {"name": "small strains, starting from the crystal as relaxed in PBE", "program": "our DFT code", "run_in": "PBE", "as_run": ["Our DFT code strained the relaxed crystal, in PBE."], "in_general": "The cell is strained slightly along each independent direction, its atoms are relaxed, and the elastic constants are read from the stresses, in the ground state's own method and magnetic order. The moduli are Hill's means for a dense polycrystal at 0 K. They say how a perfect crystal gives at first, and nothing of when it yields or breaks. Our DFT code, VASP or ABINIT gives the forces and stresses, and our own scripts fit the constants to them. Outside our DFT code they also relax the atoms, and they correct VASP's stress for its cutoff."}, "notes": ["Our DFT code strained the relaxed crystal, in PBE."], "values": {"bulk_modulus_in_GPa": 213, "shear_modulus_in_GPa": 186, "Young's_modulus_in_GPa": 432}, "structure": {"cell": {"a": 4.38}, "sites": [["Si", "4a", 0, 0, 0], ["C", "4c", 0.25, 0.25, 0.25]], "relaxed_in": "PBE", "starting_structure": "a measured one from the Crystallography Open Database"}, "notes_on_the_results": {"notes": ["Elastic constants in GPa (atoms relaxed under strains of about 1%): C₁₁ = 383, C₁₂ = 128, C₄₄ = 239.", "A polycrystal, by Hill's mean: bulk modulus 213 GPa, shear modulus 186 GPa, Young's modulus 432 GPa, Poisson's ratio 0.16."]}, "run_times": {"this_calculation": ["Our DFT code, PBE relaxation in a fixed cell for the elastic constants, 2 runs (2 atoms, 10×10×10 k-mesh, 3 steps): 3 s each on 4 vCPUs."]}}